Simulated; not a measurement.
{"formula": "SrTbAl3O7", "space_group": "Cmm2", "property": "orbital make-up of the electronic states", "method": {"name": "r²SCAN, with Löwdin's projections of the states", "program": "our DFT code", "known_error": "In our tests on 61 crystals, our DFT code and VASP agreed within 0.05 eV on a centre and 1 point on a share nine times in ten, but another choice of orbitals often changes a share by 10 to 60% of itself, and typically moves a centre by 0.1 eV, or by 0.3 for an early metal's d and 0.7 for a metal's p."}, "notes": ["Our DFT code projects the states on free atoms' orbitals, made orthogonal by Löwdin's method, and our own script averages over energy, so counts and shares are approximate.", "A shell's centre is the mean energy of the middle 80% of its filled states, over all its element's atoms, and its marks are the means around their 10% and 90% points. Its count includes its share of the bonds, so a formally empty shell has one too.", "What a shell has below the lowest energy that is counted, as in the 2s bands of N, O and F, is left out, so its count can be short.", "Energies are from the valence-band top, and states are counted down to −12 eV. A shell may have gaps between its marks, so its centre is a mean and needn't be a level. Weight in a distant band can pull a mark far out, and the centre too.", "The shares of the highest filled and the lowest empty state are means over any states that are degenerate with them. Those within 0.3 eV can differ, since a flatter band nearby can outweigh that state.", "The empty d shell of Sr is projected on for the shares, and not for the counts.", "The d shells of Sr and Tb are wide enough to take in part of the neighbours' states, so their weight in the filled states can be too high.", "The remaining notes are on the crystal's structure and ground state.", "Tb is calculated as trivalent, with its 4f electrons held in the core, so their moment and levels are left out. Its PAW file is pslibrary's, regenerated with an added f projector that was set by agreement with VASP.", "Tb's filled 4f level can really lie above the anions' bands, and narrow the gap greatly.", "The gap in r²SCAN is usually too narrow, unless a real 4f level lies inside it."], "caution": "Some of these results are doubtful; see the notes after them.", "values": {"filled_shells": {"Tb 5d": {"electrons_per_atom": 1.1, "centre_eV": -2.2, "lower_mark_eV": -4.2, "upper_mark_eV": -0.8}, "Al 3p": {"electrons_per_atom": 0.7, "centre_eV": -2.89, "lower_mark_eV": -4.2, "upper_mark_eV": -1.4}, "O 2p": {"electrons_per_atom": 5.2, "centre_eV": -1.83, "lower_mark_eV": -4.0, "upper_mark_eV": -0.4}}, "shares_within_0.3_eV_of_the_valence_band_top_percent": {"O 2p": 94, "Sr 4d": 2, "Al 3p": 1, "Tb 5d": 1, "the rest": 2}, "shares_within_0.3_eV_of_the_conduction_band_bottom_percent": {"Tb 5d": 11, "O 2p": 8, "Sr 4d": 5, "Al 3p": 2, "the rest": 75}, "shares_of_the_highest_filled_state_percent": {"O 2p": 97, "Al 3p": 1, "the rest": 2}, "shares_of_the_lowest_empty_state_percent": {"Tb 5d": 9, "O 2p": 5, "Sr 4d": 4, "Al 3p": 1, "the rest": 81}}, "structure": {"cell": {"a": 10.925, "b": 11.103, "c": 5.123}, "sites": [["Sr", "4e", 0, 0.161, 0], ["Tb", "4d", 0.3404, 0, 0.0263], ["Al", "4c", 0.25, 0.25, 0.5012], ["Al", "4d", 0.1493, 0, 0.47], ["Al", "4e", 0, 0.36, 0.5498], ["O", "2a", 0, 0, 0.3566], ["O", "2b", 0, 0.5, 0.7115], ["O", "4d", 0.1612, 0, 0.8051], ["O", "4e", 0, 0.3739, 0.2112], ["O", "8f", 0.1259, 0.2903, 0.6962], ["O", "8f", 0.22, 0.1221, 0.3045]], "relaxed_in": "r²SCAN", "starting_structure": "a guess, made by putting other elements into another crystal's structure, and relaxing or resizing it with learned potentials"}, "ground_state": {"method": "r²SCAN", "program": "our DFT code", "energy_above_hull_meV_per_atom": 19, "magnetic_order_without_4f_moments": "none"}, "notes_on_the_results": {"notes": ["The rest of the states lies in shells that aren't named, such as most elements' outer s, or in no orbital, as between the atoms. At the conduction-band bottom it is so large that the named shells are a poor description. Most metals' empty p shells aren't projected on, so their neighbours' counts and shares take in part of that weight."]}, "run_times": {"this_property": ["Our DFT code, r²SCAN single point with density of states, 2 runs (24 atoms, 80 k-points, 539-point k-mesh for the density of states): 50 to 66 s each on 16 vCPUs (Intel Xeon).", "Of these, the runs added for the analysis of the shells (methods run: r²SCAN) used 18 vCPU-minutes.", "Of these, the runs added for the analysis of the band edges (methods run: r²SCAN) used 13 vCPU-minutes.", "A calculation may also rest on runs that weren't added for it."]}}